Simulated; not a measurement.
{"formula": "Cr2SiO4", "space_group": "Fddd", "property": "relaxed structure and ground state", "method": {"name": "r²SCAN", "program": "dft", "in_general": "The crystal is relaxed with density functional theory in a plane-wave PAW code, using r²SCAN, a meta-GGA functional, with spin. DFT starts from a learned potential's guess (PET-MAD or PET-OMat) where that lies near the starting structure, and from the starting structure too where the guess goes far. A few collinear magnetic orders are tried wherever a moment survives, and the relaxation keeps the starting symmetry unless such an order lowers it. All this is at 0 K, for perfectly ordered crystals, without zero-point energy, spin–orbit coupling, a Hubbard U or long-range dispersion forces."}, "values": {"volume_Å3_per_atom": 10.89, "density_g_per_cm3": 4.27, "formation_energy_eV_per_atom": -2.342, "cohesive_energy_eV_per_atom": 5.63, "band_gap_eV": 2.41, "least_direct_gap_eV": 2.41, "magnetic_order": "antiferromagnetic", "net_spin_moment_μB_per_formula_unit": 0.0, "largest_atomic_spin_moment_μB": 2.88}, "structure": {"origin_choice": 2, "cell": {"a": 5.688, "b": 9.652, "c": 11.11}, "sites": [["Cr", "16f", 0.125, 0.4894, 0.125], ["Si", "8a", 0.125, 0.125, 0.125], ["O", "32h", 0.0443, 0.2702, 0.4509]], "relaxed_in": "r²SCAN", "starting_structure": "a measured one from the Crystallography Open Database", "before_relaxation": {"space_group": "Fddd", "origin_choice": 2, "cell": {"a": 5.701, "b": 9.585, "c": 11.165}, "sites": [["Cr", "16f", 0.125, 0.4815, 0.125], ["Si", "8a", 0.125, 0.125, 0.125], ["O", "32h", 0.0434, 0.2696, 0.4516]]}}, "measured": ["Measured at an unlisted temperature: a = 5.701 Å, b = 9.585 Å and c = 11.165 Å (Miletich et al., Physics and Chemistry of Minerals, 1999; COD 9006641). The relaxed volume is the same. In the measured cell, the relaxed fractional coordinates put every atom within 0.08 Å of its measured place."], "notes_on_the_results": {"notes": ["Relaxed Cr₂SiO₄: space group Fddd, 14 atoms in the primitive cell, 10.89 Å³ per atom, 4.27 g/cm³", "Neighbours: Cr has 6 O (2 at 1.99, 2 at 2.08 and 2 at 2.81 Å) and 1 Cr at 2.62 Å [CrO₄ square, angles 80 to 101°; 2 more O at 3.10 Å]. Si has 4 O at 1.63 Å [SiO₄ tetrahedron, angles 103 to 118°]. O has 1 Si at 1.63 Å and 3 Cr (1 at 1.99, 1 at 2.08 and 1 at 2.81 Å). The shortest Cr–Si distance is 3.13 Å and Si–Si 3.94 Å.", "Formation energy: −2.342 eV per atom, from antiferromagnetic bcc Cr (space group Im-3m), Si (space group Fd-3m) and O₂ molecules.", "Magnetism: antiferromagnetic, with no net moment. Spins are opposed in all of the Cr–Cr pairs at 2.62 Å and in all at 3.13 Å. The spins form alternating (011) layers, 1.7 to 2.0 Å apart. The moments within atomic spheres, whose radii are about 0.4 of each atom's shortest bond and so grow with it, are Cr ±2.88 μB.", "This is the lowest state found from 19 collinear starts. On one structure close to the final one, rougher runs with fewer k-points give the states these energies in meV per Cr, by the share of Cr–Cr pairs that are opposed: this order (all at 2.62 Å and all at 3.13 Å), −385; all at 2.62 Å and 3/4 at 3.13 Å, −381; all at 2.62 Å and none at 3.13 Å, −378; all at 2.62 Å and 1/4 at 3.13 Å, −377; parallel, 0. With each relaxed and with the full k-points, this state lies 220 meV per Cr below parallel spins. The list leaves out further states, from −376 up.", "Band gap (r²SCAN): 2.41 eV, direct, at Γ."]}, "run_times": {"this_calculation": ["r²SCAN single point, 24 runs (spin-polarised): from 6 s (14 atoms, 45 k-points, light settings) to 41 s (28 atoms, 64 k-points, light settings) on 4 vCPUs, summing to 5.9 min.", "r²SCAN single point, 3 runs (spin-polarised): from 7 s (28 atoms, 24 k-points, light settings) to 15 s (28 atoms, 144 k-points) on 16 vCPUs, summing to 35 s.", "r²SCAN relaxation, 5 runs (spin-polarised): from 12 s (14 atoms, 4×4×4 k-mesh, 7 steps) to 42 s (28 atoms, 32 k-points, 5 steps) on 4 vCPUs, summing to 2.2 min.", "r²SCAN relaxation (28 atoms, 32 k-points, spin-polarised, 8 steps): 4 s on one H100 GPU.", "r²SCAN relaxation (28 atoms, 32 k-points, spin-polarised, 13 steps): 12 min on 4 vCPUs (Intel Xeon Platinum 8488C).", "r²SCAN single point with band energies, 2 runs (14 atoms, 240 k-points, spin-polarised): 18 s (bands at 11 k-points) and 31 s (bands at 71 k-points) on 4 vCPUs.", "Together these used 93 vCPU-minutes and 4 s of an H100."]}}